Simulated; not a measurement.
{"fragment": "MoH2", "formula": "MoH2", "face": "tetragonal MoSi₂(110)", "about": "Part of a network of reactions for the thermal atomic layer deposition of MoSi2 on itself. The slab was cut from the crystal at rev-vdW-DF2's lattice (a = 3.215, c = 7.867 Å), and is 6.8 Å thick, with its lowest 50% of atoms held and Mo and Si outermost. In rev-vdW-DF2 its surface energy is 8% above that of the lowest face that was tried, (112), at chemical potentials midway between those of the film's equilibria with its two neighbouring solids. In rev-vdW-DF2's tests of this slab with Cl, CO and an adatom, a finer k-mesh than the energies' moved an energy of adsorption by up to 0.005 eV (0.2%), a wider cell (where the site was the same) by 0.007 eV (0.3%), and more held layers by 0.04 eV (2.1%), where the percentages are of those energies' mean size. The film is taken to be this form of the crystal, though it may grow in another, or be amorphous.", "method": "Plane-wave PAW DFT. rev-vdW-DF2 made the structures and vibrations, from starts that learned potentials proposed, and r²SCAN+rVV10, optB88-vdW and RPBE are single points on those structures. optB88-vdW is close kin to rev-vdW-DF2, so their agreement shows little, and RPBE has no dispersion, so it binds large fragments too weakly. A star marks what is adsorbed. Each fragment is alone in its cell on a clean face, where a film that grows is crowded and rough. Energies are electronic, with no zero-point energy unless they say so. The slab is Mo28Si56, with its lowest 42 atoms held, in a cell of 1.25 nm² by 22.5 Å, with a dipole correction. Its k-mesh is 2×2 shifted for structures and 3×3 for energies, which are extrapolated from a Gaussian smearing of 0.2 eV. Each energy had a search for lower electronic states. rev-vdW-DF2's also tested for a magnet, and the other methods have spin only where it found one. Free molecules and solids were relaxed in rev-vdW-DF2 too, in cells and meshes of their own, and each method has one cutoff for them and the slab. Atoms count as bonded within 1.22 times the sum of their covalent radii plus 0.1 Å, and hollows of different stacking aren't told apart. Wavenumbers are with the slab held still, so by the reduced mass the stretch of a bond to one of its atoms is too low, by up to about half where that atom is much the lighter.", "search": "The learned potential PET-MAD relaxed 32 starts, which were made by docking it at random sites. It then tried 16 changes to the lowest. Another learned potential relaxed 96 more starts. DFT relaxed 2 of the proposed structures.", "known_errors": ["Against 9 binding energies of H, O and small molecules on Ru, Rh and Ir, derived from measurements, the mean absolute error was 0.33 eV (29% of the mean size) in rev-vdW-DF2, 0.49 (43%) in r²SCAN+rVV10, 0.33 (29%) in optB88-vdW and 0.29 (25%) in RPBE. In rev-vdW-DF2, all of them were too strong. RPBE's error is mostly that of NH₃ and two alkanes, which it binds too weakly or not at all. In rev-vdW-DF2, 7 differences between them of over 0.2 eV (0.61 on average) were 25% off, and 100% had the right sign. So rev-vdW-DF2 missed our pass mark (0.2 eV and 25%, with differences under 50% off and 85% right in sign). Trends between faces are barely tested. No measured case had a halogen, a precursor or a large ligand, or was on Mo or a compound.", "In all 26 whole reactions that were checked against tabulated enthalpies (of metal halides, carbonyls and RuO₄), all four methods put the way from the gaseous precursor to the film too far uphill, by a mean 1.6 to 1.9 eV a molecule (47% to 57% of the mean size). Their spread doesn't show this error, and how it's shared among the steps is unknown.", "A random 75 early fragments were searched again, about three times as hard and from another seed. In rev-vdW-DF2 that found a state over 0.1 eV lower (3% of a mean formation energy) in 6 of them, by at most 0.8 eV. The larger ones among them had had about 50 to 65 starts on PET-MAD, where later ones have 112."], "formation_energy_eV": {"reaction": "Mo(solid) + H2(g) → MoH2*", "rev-vdW-DF2": 0.35, "r²SCAN+rVV10": 0.26, "optB88-vdW": 0.31, "RPBE": 0.5, "range": "0.24 eV, 68% of their mean size (0.09 eV without RPBE)", "signs": "agree"}, "in_rev-vdW-DF2": {"bonded": "Mo to 2 Mo and 2 Si; H to 1 Mo (×2)", "bonds_to_the_slab_Å": {"Mo1–Si(s)": [2.31, 2.32], "Mo1–Mo(s)": [2.77, 2.8], "H2–Mo(s)": [1.88], "H3–Mo(s)": [1.88]}, "own_bonds_Å": {"Mo1–H2": 1.91, "Mo1–H3": 1.91}, "bader_charge_e": -0.69, "bader_charges_e": {"Mo1": 0.21, "H2": -0.45, "H3": -0.45}, "work_function_eV": {"clean": 4.45, "with_it": 4.25}, "d_band_centre_of_the_bonded_atoms_when_clean_eV": -0.11, "largest_move_of_a_slab_atom_Å": 0.25, "wavenumbers_cm-1": "56 166 245 416 501 1113 1269 1281 1306", "poses_and_their_eV_above_it_on_the_structures_mesh": [["Mo to 2 Mo and 2 Si; H to 1 Mo (×2)", 0.0], ["Mo to 2 Mo and 2 Si; H to 1 Mo (×2)", 0.14]], "structure_Å": "Mo1 0.00 0.00 1.71; H2 1.82 0.56 1.85; H3 -1.82 -0.56 1.85; Si(s) -0.50 1.49 0.01; Si(s) 0.46 -1.50 0.00; Mo(s) 2.05 0.74 0.00; Mo(s) -2.08 -0.75 0.00"}, "run_times": ["a search for a fragment's poses with the learned potential PET-MAD (87 atoms): 149 s on 16 vCPUs (AMD EPYC).", "relaxations with a learned potential, and not DFT (87 atoms): 10 s on one shared H100.", "rev-vdW-DF2 relaxation of a slab, 3 runs (84 to 87 atoms): 23 to 175 s each on 16 vCPUs (AMD EPYC).", "rev-vdW-DF2 single point on a slab, with a search for lower electronic states, 3 runs (84 to 87 atoms): 35 to 445 s each on 16 vCPUs (AMD EPYC, Intel Xeon).", "r²SCAN+rVV10 single point on a slab, with a search for lower electronic states, 2 runs (84 to 87 atoms): 92 to 251 s each on 16 vCPUs (AMD EPYC, Intel Xeon).", "optB88-vdW single point on a slab, with a search for lower electronic states, 2 runs (84 to 87 atoms): 58 to 63 s each on 16 vCPUs (AMD EPYC, Intel Xeon).", "RPBE single point on a slab, with a search for lower electronic states, 2 runs (84 to 87 atoms): 40 to 101 s each on 16 vCPUs (AMD EPYC, Intel Xeon).", "rev-vdW-DF2 force constants of an adsorbate by finite differences in the DFT code (87 atoms): 186 s on 16 vCPUs (AMD EPYC)."]}